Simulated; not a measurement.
{"formula": "Hf6ON", "space_group": "R-3", "property": "Raman spectrum", "method": {"name": "harmonic modes at Γ, from force constants by perturbation theory in r²SCAN", "program": "The DFT code, with our own scripts for the modes and their symmetries", "known_error": "In our tests on 8 metals, half of 23 measured Raman lines were met within 2.1%, but three were 13 to 15% off."}, "notes": ["The lines' areas aren't calculated.", "The k-points can move a metal's low modes far: in our tests a denser mesh raised one by half in one metal, and made a large imaginary one real in another.", "The values leave out spin–orbit coupling."], "caution": "Some of these results are doubtful; see the notes after them.", "values": {"lines_allowed_by_symmetry": 6, "strongest_line_cm-1": null, "strongest_line_percent_of_area": null, "strongest_line_efficiency_1e-9_per_cm_per_sr": null, "total_efficiency_1e-9_per_cm_per_sr": null, "lines": [{"frequency_cm-1": 92, "symmetry": "Eg", "kinetic_energy_and_motion": "Hf 100%"}, {"frequency_cm-1": 125, "symmetry": "Eg", "kinetic_energy_and_motion": "Hf 100%"}, {"frequency_cm-1": 126, "symmetry": "Ag", "kinetic_energy_and_motion": "Hf 100%"}, {"frequency_cm-1": 144, "symmetry": "Ag", "kinetic_energy_and_motion": "Hf 100%"}, {"frequency_cm-1": 150, "symmetry": "Eg", "kinetic_energy_and_motion": "Hf 100%"}, {"frequency_cm-1": 208, "symmetry": "Ag", "kinetic_energy_and_motion": "Hf 100%"}], "optical_modes_by_where_symmetry_allows_them": {"Raman": "3Ag + 3Eg", "infrared": "4Au + 4Eu"}}, "structure": {"cell": {"a": 5.56, "c": 15.46}, "sites": [["Hf", "18f", 0.0039, 0.344, 0.2496], ["O", "3a", 0, 0, 0], ["N", "3b", 0, 0, 0.5]], "relaxed_in": "r²SCAN", "starting_structure": "a calculated one from the Open Quantum Materials Database"}, "ground_state": {"method": "r²SCAN", "program": "dft", "energy_above_hull_meV_per_atom": 4, "magnetic_order": "none"}, "notes_on_the_results": {"notes": ["In r²SCAN the crystal has no gap, so any laser would be in resonance.", "A separate calculation of its harmonic spectrum, by frozen waves, found no imaginary mode at its own wavevectors."]}, "run_times": {"this_property": ["r²SCAN DFPT Γ-point phonons with their ground state (8 atoms, 9×9×9 k-mesh): 38 min on 16 vCPUs (Intel Xeon)."]}}